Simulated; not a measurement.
{"formula": "Y2Te3", "space_group": "P2_1/m", "property": "electric field gradients and quadrupole couplings", "method": {"name": "r²SCAN+rVV10", "program": "dft", "known_error": "In our tests on 74 crystals, 83 quadrupole couplings of various elements lay typically 10% from the measured ones, and within 25% four times in five, though small ones can be far off."}, "notes": ["The gradients are for atoms at rest. Vzz is the tensor's principal value of largest size. A site's number counts its element's sites in the structure's order.", "Spin–orbit coupling is left out, which can move the gradients at and beside Te. In our tests it moved some heavy elements' by next to nothing, and Bi's in Bi₂Se₃ by over half.", "The remaining notes are on the crystal's structure and ground state.", "Without spin–orbit coupling, a narrow gap in r²SCAN+rVV10 of a compound of Sb, Te, Hg or Tl can be too wide as well as too narrow.", "With spin–orbit coupling a gap in r²SCAN+rVV10 is usually too narrow, so it needn't be nearer the real one than the gap without."], "caution": "Some of these results are doubtful; see the notes after them.", "structure": {"cell": {"a": 7.549, "b": 4.354, "c": 10.895, "beta": 101.52}, "sites": [["Y", "2e", 0.1409, 0.25, 0.1435], ["Y", "2e", 0.2679, 0.25, 0.5167], ["Te", "2e", 0.5211, 0.25, 0.3263], ["Te", "2e", 0.7515, 0.25, 0.0123], ["Te", "2e", 0.9533, 0.25, 0.6589]], "relaxed_in": "r²SCAN+rVV10", "starting_structure": "a calculated one from the Alexandria database"}, "values": {"sites": {"Y1": {"Vzz_1e21_V_per_m2": -1.16, "asymmetry": 0.94}, "Y2": {"Vzz_1e21_V_per_m2": -0.94, "asymmetry": 0.61}, "Te1": {"Vzz_1e21_V_per_m2": -5.52, "asymmetry": 0.53, "Vzz_axis": "along b"}, "Te2": {"Vzz_1e21_V_per_m2": -3.5, "asymmetry": 0.87, "Vzz_axis": "along b"}, "Te3": {"Vzz_1e21_V_per_m2": -7.12, "asymmetry": 0.67, "Vzz_axis": "at 46° to its shortest bond (to Y)"}}}, "ground_state": {"method": "r²SCAN+rVV10", "program": "dft", "energy_above_hull_meV_per_atom": 46, "magnetic_order": "none"}, "notes_on_the_results": {"notes": ["By Löwdin's projections, Te1's p orbital along the axis of Vzz holds 1.56 electrons, and the two across it 1.54 each on average; Te2's p orbital along the axis of Vzz holds 1.53 electrons, and the two across it 1.53 each on average; Te3's p orbital along the axis of Vzz holds 1.59 electrons, and the two across it 1.56 each on average. These counts move charge from anions to cations, so they compare only between sites with like neighbours, and to about 0.03 electron. In our tests an imbalance of under 0.2 electron followed the gradient poorly.", "Where the asymmetry is near 1, Vzz's sign and axis say little.", "The remaining notes are on the crystal's structure and ground state.", "The crystal lies 46 meV per atom above another structure of this formula, one from the Materials Project in space group Fddd."]}, "run_times": {"this_property": ["r²SCAN+rVV10 single point with electric field gradients (10 atoms, 120 k-points): 9 s on 16 vCPUs (AMD EPYC).", "r²SCAN+rVV10 single point (10 atoms, 120 k-points): 14 s on 16 vCPUs (AMD EPYC).", "Together these used 6.1 vCPU-minutes."]}}